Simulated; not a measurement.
{"formula": "TlAgSeO4", "space_group": "I-4", "property": "refractive index and optical absorption", "method": {"name": "r²SCAN by independent particles, moved to HSE06's gap, without excitons, local fields, phonons or spin–orbit coupling", "program": "dft", "known_error": "In our tests on 54 crystals with direct gaps over 1.2 eV, it missed the refractive index measured below the gap by 3% on average, while Abbe numbers were about a quarter too high, and absorption near the edge was often only half the measured."}, "notes": ["If p, d or f levels of Tl form a band edge, spin–orbit coupling mixes them, which can brighten a weak or forbidden transition, though not one that parity forbids.", "The onsets share the error of HSE06's gap. In our tests on 80 compounds of Cu or Ag, HSE06 missed the measured gap by 0.35 eV on average, and was usually too narrow.", "Coordinates of k are in the reciprocal axes of the conventional cell.", "The remaining notes are on the crystal's structure and ground state.", "r²SCAN puts Cu's and Ag's filled d levels too high, so such a compound's gap is typically 0.8 to 1.5 eV too narrow, and can close.", "With spin–orbit coupling a gap in r²SCAN is usually too narrow, so it needn't be nearer the real one than the gap without."], "caution": "Some of these results are doubtful; see the notes after them.", "values": {"refractive_index_at_long_wavelengths": 1.92, "electronic_permittivity": 3.69, "refractive_index_at_589_nm": 1.98, "refractive_index_at_589_nm_by_polarisation": {"across c": 1.95, "along c": 2.04}, "birefringence_at_long_wavelengths": 0.072, "birefringence_at_589_nm": 0.087, "abbe_number": 21, "onset_of_direct_absorption_at_1_per_μm_eV": 4.32, "onset_above_band_gap_eV": 0.36, "onset_of_direct_absorption_at_10_per_μm_eV": 4.33, "direct_absorption_at_589_nm_per_μm": 0, "efficiency_of_an_ideal_solar_cell_0.5_μm_thick_by_direct_absorption_percent": 0.0}, "structure": {"cell": {"a": 6.492, "c": 6.206}, "sites": [["Tl", "2a", 0, 0, 0], ["Ag", "2b", 0, 0, 0.5], ["Se", "2c", 0, 0.5, 0.25], ["O", "8g", 0.1201, 0.3263, 0.3996]], "relaxed_in": "r²SCAN", "starting_structure": "a calculated one from the Alexandria database"}, "ground_state": {"method": "r²SCAN", "program": "dft", "energy_above_hull_meV_per_atom": 44, "magnetic_order": "none"}, "notes_on_the_results": {"notes": ["Every transition is moved up by 1.08 eV, which makes the least direct gap 4.32 eV, as in HSE06. The band gap in HSE06 is 3.96 eV, and without phonons nothing is absorbed between the two.", "The transition across r²SCAN's least direct gap, at a point near k = (0.17, 0.44, 0.35), is weak: its Kane energy 2|p|²/m is 0.45 eV, as a mean over polarisations (0.66 across c and 0.03 along c). The first transition at that point whose mean Kane energy is 1 eV or more lies 2.72 eV higher. But absorption is strong just above that gap, so the transition across the least direct gap doesn't describe the edge.", "The polarisations' onsets lie close together: their spread, from where one reaches 1 per μm to where all do, is 0.01 eV.", "Up to 11 eV, the mean ε₂, smoothed by 0.1 eV, has peaks of 2.2 at 4.5 eV, 6.4 at 5.1 eV and 3.5 at 7.6 eV.", "Spin–orbit coupling, which is left out, narrows the least direct gap by 0.27 eV, and may move the onsets by as much.", "The remaining notes are on the crystal's structure and ground state.", "The crystal's relaxation moved far from the starting structure."]}, "run_times": {"this_property": ["HSE06 single point with band energies (7 atoms, 4×4×4 k-mesh, bands at 3 k-points): 16 s on 16 vCPUs (Intel Xeon).", "r²SCAN single point with independent-particle optics (7 atoms, 5×5×5 k-mesh, 63 bands, k·p interpolation between the k-points): 33 s on 4 vCPUs (Intel Xeon).", "r²SCAN single point with independent-particle optics (7 atoms, 5×5×5 k-mesh, 1 k-point for the optics, 13 empty bands): 13 s on 4 vCPUs (Intel Xeon).", "Together these used 7.3 vCPU-minutes."]}}